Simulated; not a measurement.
{"formula": "NbSe2ICl", "space_group": "P-1", "property": "relaxed structure and formation energy", "method": {"name": "r²SCAN+rVV10", "program": "dft", "known_error": "On layered crystals in our tests, it missed measured formation enthalpies by 0.08 eV per atom and volumes by 1.9% on average. Its competing phases and elements may have used any of our builds. Put on one zero, their energies agreed within 0.13 meV per atom in nine of ten, but about one magnetic run in fifty ended in another state."}, "notes": ["The values with spin–orbit coupling rest on a further run, with no atom moved. All the others leave it out.", "The hull is built from a list of measured and predicted phases of these elements, in the same method. Most of those were relaxed by a learned potential and then loosely by DFT, which in a few left the potential's cell as it was.", "In our tests the cohesive energies of 22 transition metals missed by 0.4 eV per atom on average, and a compound carries its elements' errors in proportion.", "A label such as Se1 counts that element's sites, in the structure's order.", "The formation energy is relative to bcc Nb, trigonal Se, solid I₂ and Cl₂ molecules.", "Our list of phases has no other structure of this formula, so none was compared.", "The gap in r²SCAN+rVV10 is typically 20 to 30% too narrow, by our tests."], "structure": {"cell": {"a": 6.619, "b": 6.78, "c": 7.32, "alpha": 72.36, "beta": 68.05, "gamma": 62.85}, "sites": [["Nb", "2i", 0.2499, 0.1119, 0], ["Se", "2i", 0.3947, 0.9556, 0.3249], ["Se", "2i", 0.4565, 0.2689, 0.129], ["I", "2i", 0.1693, 0.5634, 0.744], ["Cl", "2i", 0.0104, 0.8653, 0.2097]], "relaxed_in": "r²SCAN+rVV10", "before_relaxation": {"source": "a calculated one, made by putting other elements into a structure from the Materials Project or the Crystallography Open Database and relaxing it with the learned potential PET-OMat", "space_group": "P-1", "cell": {"a": 6.671, "b": 6.928, "c": 8.079, "alpha": 70.36, "beta": 67.7, "gamma": 62.8}, "sites": [["Nb", "2i", 0.2472, 0.1107, 0.0015], ["Se", "2i", 0.4008, 0.9434, 0.2999], ["Se", "2i", 0.459, 0.2606, 0.1149], ["I", "2i", 0.1708, 0.571, 0.7693], ["Cl", "2i", 0.0065, 0.8621, 0.1961]]}}, "values": {"formation_energy_eV_per_atom": -0.916, "energy_above_hull_meV_per_atom": 5, "cohesive_energy_eV_per_atom": 3.9, "band_gap_eV": 1.15, "gap_is_direct": false, "least_direct_gap_eV": 1.28, "density_g_per_cm3": 5.13, "volume_Å3_per_atom": 26.76, "magnetic_order": "none", "formation_energy_with_spin_orbit_eV_per_atom": -0.912, "band_gap_with_spin_orbit_eV": 1.13, "least_direct_gap_with_spin_orbit_eV": 1.28, "dimensions_of_bonding": 2, "is_polar": false, "nearest_neighbours_Å": {"Se–Se": 2.29, "Nb–Cl": 2.59, "Nb–I": 2.99}, "neighbours": {"Nb": "2 Cl at 2.59 and 2.63 Å, 4 Se at 2.61 to 2.64 Å, 1 Nb at 2.95 Å and 2 I at 2.99 and 3.02 Å", "Se1": "1 Se at 2.29 Å and 2 Nb at 2.63 and 2.64 Å", "Se2": "1 Se at 2.29 Å and 2 Nb at 2.61 and 2.62 Å", "I": "2 Nb at 2.99 and 3.02 Å (105° apart)", "Cl": "2 Nb at 2.59 and 2.63 Å (108° apart)"}, "lowest_mixture_of_other_formulas": [{"formula": "NbSe2Cl2", "space_group": "P-1", "share_of_atoms": 0.5, "formation_energy_eV_per_atom": -1.166, "structure_is_from": "the Materials Project"}, {"formula": "NbSe2I2", "space_group": "C2/m", "share_of_atoms": 0.5, "formation_energy_eV_per_atom": -0.677, "structure_is_from": "the Materials Project"}], "energy_above_that_mixture_meV_per_atom": 5}, "notes_on_the_results": {"notes": ["DFT reaches this structure both by itself and after a learned potential has taken the relaxation's first steps. No distortion of lower symmetry was looked for, except any that an order of spins or orbitals brings, so the crystal may be unstable against one.", "Through its 4 Se, 2 I and 2 Cl, Nb shares a face with 1 Nb, and edges with 2 Nb.", "The strongest bonds, judged by their lengths, form layers, and the shortest contact between those is Se–Cl at 3.60 Å.", "No lower state came from starting with parallel or opposed spins.", "The band gap is indirect, from the zone-boundary point k = (0, 0.5, 0) to the zone-boundary point k = (0.5, 0, 0). The least direct gap lies at a point near k = (−0.36, 0.09, 0.32). Here k is in the reciprocal axes of the conventional cell."]}, "run_times": {"relaxation_and_ground_state": ["r²SCAN+rVV10 single point, 2 runs (10 atoms, 48 k-points, spin-polarised): 7 to 12 s each on 16 vCPUs.", "r²SCAN+rVV10 single point, 3 runs (10 atoms, 3×3×3 k-mesh): from 6 s (light settings) to 17 s (spin-polarised, light settings) on 4 vCPUs, summing to 29 s.", "r²SCAN+rVV10 relaxation, 4 runs (10 atoms): from 8 s (3×3×3 k-mesh, 8 steps) to 17 s (48 k-points, 8 steps) on 16 vCPUs, summing to 43 s.", "r²SCAN+rVV10 single point with band energies, 3 runs (10 atoms, 48 k-points): from 4 s (bands at 30 k-points) to 15 s (bands at 82 k-points) on 16 vCPUs, summing to 27 s.", "r²SCAN+rVV10+SOC single point with band energies (10 atoms, 3×3×3 k-mesh, bands at 14 k-points): 9 s on 16 vCPUs (AMD EPYC).", "Together these used 28 vCPU-minutes."]}}